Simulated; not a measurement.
{"formula": "C30H32Cl2Cu2N6O2S2", "space_group": "C2/m", "property": "effective masses", "method": {"name": "r²SCAN+rVV10 without spin–orbit coupling or phonons, as the bare bands' conductivity masses, averaged over each edge's carriers at 300 K", "program": "The DFT code and BoltzTraP2 26.3.1"}, "notes": ["The layers lie in the bc plane.", "A carrier's mass is the harmonic mean over directions.", "The distance to the next band is the least at one k-point, among the states within 0.1 eV of the edge.", "A density-of-states mass gives the effective density of states at 300 K, and can lie under the conductivity mass where a band isn't parabolic.", "Values are capped at 50 mₑ. A heavier mass is only rough, and the interpolation's noise can make it far too light.", "Coordinates of k are in the reciprocal axes of the conventional cell.", "The remaining notes are on the crystal's structure and ground state.", "r²SCAN binds monovalent Cu in halides too weakly against divalent Cu and the metal, by 0.3 to 0.5 eV for each Cu atom in our tests against measurement. So it makes the real CuCl, CuBr and CuI unstable, and halides with less Cu too stable.", "r²SCAN+rVV10 puts Cu's and Ag's filled d levels too high, so such a compound's gap is typically 0.6 to 1.1 eV too narrow, and can close."], "caution": "Some of these results are doubtful; see the notes after them.", "structure": {"cell": {"a": 10.526, "b": 15.077, "c": 10.632, "beta": 119.71}, "sites": [["N", "4g", 0, 0.1871, 0], ["N", "8j", 0.011, 0.3275, 0.6623], ["H", "8j", 0.1168, 0.2271, 0.4726], ["H", "8j", 0.1026, 0.0796, 0.6486], ["H", "8j", 0.1293, 0.1394, 0.2827], ["H", "8j", 0.1345, 0.3438, 1.0194], ["H", "8j", 0.1397, 0.4192, 0.8178], ["H", "8j", 0.1527, 0.0798, 0.9209], ["H", "8j", 0.1959, 0.0851, 0.5443], ["H", "8j", 0.258, 0.1507, 0.7048], ["Cu", "4h", 0, 0.3969, 0.5], ["C", "4g", 0, 0.0927, 0], ["C", "8j", 0.0032, 0.2334, 0.8874], ["C", "8j", 0.0605, 0.2497, 0.3612], ["C", "8j", 0.0676, 0.2009, 0.2549], ["C", "8j", 0.079, 0.3137, 0.913], ["C", "8j", 0.0806, 0.3574, 0.7998], ["C", "8j", 0.0841, 0.0459, 0.9546], ["C", "8j", 0.2073, 0.0882, 0.652], ["O", "4i", 0.3313, 0, 0.8997], ["S", "4i", 0.3288, 0, 0.7577], ["Cl", "4i", 0.3027, 0, 0.3897]], "relaxed_in": "r²SCAN+rVV10", "starting_structure": "a measured one from the Crystallography Open Database"}, "values": {"electron_mass_mₑ": 6.6, "electron_masses_by_direction_mₑ": {"at 7° from c": 2.6, "at 7° from the normal to the bc plane": 22, "along b": 35}, "electron_mass_within_layers_mₑ": 4.9, "electron_density_of_states_mass_mₑ": 9.0, "effective_density_of_conduction_states_at_300_K_per_cm3": 6.8e+20, "conduction_bottom_at": "zone-boundary point k = (0, 0, 0.5)", "distance_to_the_next_conduction_band_eV": 0.0, "hole_mass_mₑ": 15, "hole_masses_by_direction_mₑ": {"along c": 7.9, "along b": 14, "normal to the bc plane": "over 50"}, "hole_mass_within_layers_mₑ": 10, "hole_density_of_states_mass_mₑ": 11, "effective_density_of_valence_states_at_300_K_per_cm3": 9e+20, "valence_top_at": "zone-boundary point k = (0.5, 0.5, 0)", "distance_to_the_next_valence_band_eV": 0.04}, "ground_state": {"method": "r²SCAN+rVV10", "program": "dft", "energy_above_hull_meV_per_atom": 230, "magnetic_order": "none"}, "notes_on_the_results": {"notes": ["Holes, whose edge lies at the zone-boundary point k = (0.5, 0.5, 0): 7.88 mₑ along c, 14.4 along b and 220 normal to the bc plane, with a harmonic mean of 14.9. Within the layers the mass runs from 7.88 mₑ along c to 14.4 along b, with a harmonic mean of 10.2. Their density-of-states mass, with all bands and valleys, is 10.9 mₑ. At the edge's own wavevector, the next band lies 0.09 eV lower. Among the states within 0.1 eV of the edge, that vertical distance falls to about 0.04 eV.", "HSE06 puts the conduction bottom at zone-boundary point k = (0, 1, 0.5), so the electrons' masses may differ from these.", "The gap of these bands, 1.39 eV, is well under HSE06's with spin–orbit coupling, 2.52, so their edges may be other states than the real ones, or have other shapes."], "on_the_method": {"known_error": "We have no test on bands as narrow as its electrons' and holes', whose masses depend strongly on the functional, and whose real carriers often hop as small polarons."}}, "run_times": {"this_property": ["r²SCAN+rVV10 single point with band energies, 6 runs (76 atoms, 16 k-points): from 11 s (bands at 1 k-point) to 1.7 min (bands at 320 k-points) on 16 vCPUs (AMD EPYC), summing to 6.3 min.", "BoltzTraP2, band interpolation and Boltzmann transport (76 atoms, 9 bands, 470 irreducible k-points): 3 s on 4 vCPUs (AMD EPYC).", "Together these used 1.7 vCPU-hours."]}}